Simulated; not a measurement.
{"formula": "Lu(SeO3)F", "space_group": "P2_1/c", "property": "electronic permittivity and Born charges", "method": {"name": "HSE06 perturbation theory, with the ions held, on the structure from r²SCAN", "program": "dft", "known_error": "In our tests of HSE06 on 19 crystals without moments, the electronic permittivity was typically 2% from the measured one, and at worst 35% too low."}, "notes": ["The indices and the reflectance, at normal incidence, hold well below the gap and above the vibrations, and the polarisability is by Clausius and Mossotti's relation. A single permittivity is a mean over directions, and the single index and the reflectance follow from the mean electronic permittivity. The principal indices are listed lowest first, and the birefringence is their spread.", "Tensors have x along a and y in the plane of a and b, and a Born tensor is that of the atom at its site's listed position, with a row for each direction of the field. An element's sites are numbered in the structure's order.", "The structure's stability wasn't tested in HSE06.", "The remaining notes are on the crystal's structure and ground state.", "The gap in r²SCAN is typically 20 to 30% too narrow, by our tests."], "structure": {"cell": {"a": 6.493, "b": 6.845, "c": 7.071, "beta": 98.32}, "sites": [["Lu", "4e", 0.137, 0.1407, 0.3255], ["Se", "4e", 0.3538, 0.6195, 0.2897], ["O", "4e", 0.1746, 0.0302, 0.6476], ["O", "4e", 0.1773, 0.6923, 0.7788], ["O", "4e", 0.4813, 0.1853, 0.3619], ["F", "4e", 0.1625, 0.119, 0.0259]], "relaxed_in": "r²SCAN", "starting_structure": "a calculated one from the Materials Project"}, "values": {"electronic_permittivity": 3.32, "refractive_index": 1.82, "principal_refractive_indices": [1.749, 1.818, 1.895], "birefringence": 0.145, "reflectance_below_the_gap": 0.085, "electronic_polarisability_Å3_per_formula_unit": 8.09, "electronic_permittivity_tensor": [[3.58, 0, -0.07], [0, 3.31, 0], [-0.07, 0, 3.07]], "born_charges_e": [{"site": "Lu", "mean": 3.99, "tensor": [[4.37, 0.02, 0.07], [0.05, 3.84, -0.23], [-0.22, 0.22, 3.75]]}, {"site": "Se", "mean": 2.95, "tensor": [[3.49, 0.12, -0.37], [0.28, 2.91, 0.27], [-0.18, 0.33, 2.45]]}, {"site": "O1", "mean": -1.94, "tensor": [[-2.01, 0.16, -0.48], [0.67, -1.91, 0.73], [-0.33, 0.3, -1.89]]}, {"site": "O2", "mean": -1.78, "tensor": [[-2.06, -0.58, -0.28], [-0.67, -2.36, 0.04], [0.12, 0.45, -0.93]]}, {"site": "O3", "mean": -1.8, "tensor": [[-2.8, 0.34, 0.89], [0.18, -1.13, -0.33], [0.34, -0.3, -1.47]]}, {"site": "F", "mean": -1.42, "tensor": [[-0.99, 0.04, 0.17], [0.07, -1.34, 0.26], [0.27, 0.12, -1.91]]}]}, "ground_state": {"method": "r²SCAN", "program": "dft", "energy_above_hull_meV_per_atom": 6, "magnetic_order": "none"}, "run_times": {"this_property": ["HSE06 single point (24 atoms, 12 k-points): 17 s on 16 vCPUs (Intel Xeon).", "HSE06 DFPT permittivity and Born charges with their ground state (24 atoms, 12 k-points, further k-points of its own for the field's response): 2.3 min on 16 vCPUs (Intel Xeon).", "Together these used 42 vCPU-minutes."]}}